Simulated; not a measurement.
{"formula": "Fe2O(BO3)", "space_group": "P2_1/c", "property": "orbital make-up of the electronic states", "method": {"name": "r²SCAN+U (U = 2.5 eV on Fe), with Löwdin's projections of the states", "program": "our DFT code", "known_error": "In our tests on eleven compounds of Cr to Ni, VASP's U, which acts on other orbitals than our DFT code's, gave the d states 1 to 9 points more of the valence edge, in one made the lowest empty state another band's, and moved the d states' centre up by up to 0.4 eV and the anion's p down by up to 0.6 in the five where those were compared, while another choice of orbitals often changes a share by 10 to 60% of itself."}, "notes": ["Our DFT code projects the states on free atoms' orbitals, made orthogonal by Löwdin's method, and our own script averages over energy, so counts and shares are approximate.", "A shell's centre is the mean energy of the middle 80% of its filled states, over all its element's atoms, and its marks are the means around their 10% and 90% points. Its count includes its share of the bonds, so a formally empty shell has one too.", "What a shell has below the lowest energy that is counted, as in the 2s bands of N, O and F, is left out, so its count can be short.", "Energies are from the valence-band top, and states are counted down to −12 eV. A shell may have gaps between its marks, so its centre is a mean and needn't be a level. Weight in a distant band can pull a mark far out, and the centre too.", "The U lowers the filled states of the shell that it acts on and raises the empty ones, so these figures depend on its size.", "The shares of the highest filled and the lowest empty state are means over any states that are degenerate with them. Those within 0.3 eV can differ, since a flatter band nearby can outweigh that state.", "The rest of the states lies in shells that aren't named, such as most elements' outer s, or in no orbital, as between the atoms. Most metals' empty p shells aren't projected on, so their neighbours' counts and shares take in part of that weight.", "The remaining notes are on the crystal's structure and ground state.", "In our tests on oxides, the gap in r²SCAN with a U missed measured ones by 0.5 eV on average, and was about as often too wide as too narrow.", "r²SCAN+U can choose the wrong magnetic order, or give one to a crystal that really has none.", "With a U, an order of the d orbitals can distort a crystal far more than it really does."], "caution": "The crystal's structure or ground state is in some doubt; see the notes after the results.", "structure": {"cell": {"a": 3.13, "b": 9.356, "c": 10.026, "beta": 108.17}, "sites": [["Fe", "4e", 0.0502, 0.1027, 0.3118], ["Fe", "4e", 0.3216, 0.6177, 0.5659], ["B", "4e", 0.36, 0.1672, 0.6297], ["O", "4e", 0.1341, 0.5041, 0.3869], ["O", "4e", 0.2413, 0.2432, 0.5041], ["O", "4e", 0.3695, 0.0233, 0.6294], ["O", "4e", 0.4715, 0.2414, 0.7568]], "relaxed_in": "r²SCAN+U (U = 2.5 eV on Fe)", "starting_structure": "a calculated one from the Materials Project"}, "values": {"filled_shells": {"Fe 3d": {"electrons_per_atom": 5.9, "centre_eV": -5.28, "lower_mark_eV": -8.5, "upper_mark_eV": -1.1}, "B 2p": {"electrons_per_atom": 1.0, "centre_eV": -6.59, "lower_mark_eV": -8.3, "upper_mark_eV": -3.8}, "O 2p": {"electrons_per_atom": 5.1, "centre_eV": -4.87, "lower_mark_eV": -8.1, "upper_mark_eV": -2.1}}, "shares_within_0.3_eV_of_the_valence_band_top_percent": {"Fe 3d": 90, "O 2p": 9, "the rest": 1}, "shares_within_0.3_eV_of_the_conduction_band_bottom_percent": {"Fe 3d": 92, "O 2p": 7, "the rest": 1}, "shares_of_the_highest_filled_state_percent": {"Fe 3d": 89, "O 2p": 10, "the rest": 1}, "shares_of_the_lowest_empty_state_percent": {"Fe 3d": 93, "O 2p": 5, "the rest": 2}}, "ground_state": {"method": "r²SCAN+U", "program": "our DFT code", "energy_above_hull_meV_per_atom": 25, "magnetic_order": "antiferromagnetic"}, "notes_on_the_results": {"notes": ["The remaining notes are on the crystal's structure and ground state.", "The crystal's relaxation began in space group Pnma with 28 atoms in the primitive cell, and didn't keep that symmetry.", "The crystal lies 25 meV per atom above another structure of this formula, one from the Materials Project in space group P2_1/c too but with its atoms arranged differently.", "In rougher runs, whose k-points may differ, another magnetic order has nearly the lowest one's energy, and a gap in r²SCAN+U that is about 0.6 eV narrower.", "The electrons with a U may settle in several states, and this is the lowest that a search found in this cell."]}, "run_times": {"this_property": ["Our DFT code, r²SCAN+U single point with density of states (56 atoms, 45 k-points, 360-point k-mesh for the density of states, spin-polarised): 5.1 min on 16 vCPUs (AMD EPYC)."]}}